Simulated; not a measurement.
{"formula": "Hf6WZn5", "space_group": "Cmmm", "property": "optical response and colour of a metal", "method": {"name": "r²SCAN", "program": "dft", "known_error": "In our tests on 21 metals, its reflectance near 633 nm missed the measured one by 4 percentage points in the median, but by 19 to 28 in copper, TiN and AuAl₂, and in an earlier test by 38 in VN."}, "notes": ["The spectrum is that of independent particles, without local fields or spin–orbit coupling. The free electrons' damping isn't calculated, but taken as 0.1 eV. The transitions between bands are smeared by 0.1 eV, and their lifetimes, which would smooth peaks and dips, are left out.", "A reflectance is a flat surface's at normal incidence, and the colour is that of its mirror reflection in daylight. They and ε are means over polarisations. The film is free-standing and has that mean ε, and the sunlight is AM1.5G. The sphere is far smaller than the wavelength, and a value for a range is a mean over photon energy.", "The lowest plasmon is taken as the first energy at which ε₁ rises through zero with an ε₂ under 2, or under 5 if that zero is sharp. The strongest peak of energy loss can lie far higher. Over 8 eV ε₁ often grazes zero, so the plasmon can be many eV wide, and another zero could have counted. Its energy hasn't been tested against measurement."], "values": {"unscreened_plasma_energy_of_free_electrons_eV": 2.59, "least_unscreened_plasma_energy_over_polarisations_eV": 2.1, "polarisation_of_plasmon_and_onset": "along a", "lowest_plasmon_eV": 16.73, "interband_onset_eV": null, "reflectance_percent": {"450 nm": 52, "550 nm": 53, "633 nm": 53, "650 nm": 53}, "permittivity_at_633_nm": {"ε1": 7.4, "ε2": 25}, "interband_ε2": {"0.5 eV": 29, "0.75 eV": 19, "1 eV": 19, "1.25 eV": 24, "1.5 eV": 28, "2 eV": 24, "3 eV": 19, "5 eV": 8.4}, "colour_CIELAB": {"L*": 78, "a*": 0, "b*": 1, "C*": 1}, "sunlight_absorbed_by_an_opaque_piece_percent": 47, "daylight_through_a_10_nm_film_percent": 19, "width_of_hyperbolic_range_eV": 0.0, "absorption_of_a_small_sphere_in_water_um2_per_um3": {"400 to 700 nm": 11, "700 to 1350 nm": 3.6}, "mean_interband_ε2_from_800_to_2500_nm": 22}, "structure": {"cell": {"a": 4.674, "b": 13.992, "c": 6.567}, "sites": [["Hf", "4k", 0, 0, 0.2499], ["Hf", "8n", 0, 0.3343, 0.2476], ["W", "2b", 0.5, 0, 0], ["Zn", "2c", 0.5, 0, 0.5], ["Zn", "4i", 0, 0.1625, 0], ["Zn", "4j", 0, 0.1688, 0.5]], "relaxed_in": "r²SCAN", "starting_structure": "a calculated one from the Alexandria database"}, "ground_state": {"method": "r²SCAN", "program": "dft", "energy_above_hull_meV_per_atom": 16, "magnetic_order": "none"}, "notes_on_the_results": {"notes": ["The free electrons' plasma energy is 2.59 eV (3.0 along a, 2.1 along b and 2.6 along c). The plasmon is given for light polarised along a, where the crystal conducts best. That polarisation's ε₁ first rises through zero at 0.64 eV, but with an ε₂ of 18 that is too damped to count as a plasmon. The lowest zero that is sharp, or has little loss, is the plasmon at 16.73 eV.", "Up to 8 eV, the mean ε₂ of the transitions between bands has a local peak of 28 at 1.6 eV. For light polarised along a, the ε₂ of the transitions between bands is already over 1 at 0.3 eV, the lowest energy that is looked at, so no onset is given. A clear window, in which it stays under 1 just above the plasmon, is looked for only where the plasmon lies under 5 eV.", "At 633 nm, depending on the polarisation, it reflects 54% along a, 55% along b and 50% along c, a contrast of 5 points.", "The absorption of a small sphere of it in water has no strong, clear peak between 0.5 and 5 eV, but rises to 63 μm² per μm³ by 5 eV. The sphere's plasmon needs ε₁ near −3.5 and a small ε₂.", "From 3.31 eV to 3.70 eV, ε₁ is negative for one polarisation and positive for another, and that is the widest of several such stretches. But to count as hyperbolic it has to be larger in size than ε₂ in both, and no such range is 0.05 eV wide. Within that stretch it comes nearest at 3.39 eV, where ε is 0.79 + 17i along a, 0.39 + 16i along b and −0.95 + 18i along c."]}, "run_times": {"this_property": ["r²SCAN single point with independent-particle optics (12 atoms, 320 k-points, 80-point k-mesh for the optics, 215 bands, k·p interpolation between the k-points): 3.0 min on 4 vCPUs (Intel Xeon)."]}}